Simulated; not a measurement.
{"material": "amorphous P₁₃S₆₃Se₂₄", "family": "infrared chalcogenide glasses", "design": {"base": "S", "second": "P", "second_percent": 13, "third": "Se", "third_percent": 24, "fourth": null, "fourth_percent": 0}, "nominal_atomic_percent": {"P": 13.0, "S": 63.0, "Se": 24.0}, "method": "One cell of this glass, which learned potentials quenched from the melt and DFT then relaxed. One cell's values scatter about the glass's. The melts were cooled under a load, which was chosen to bring six trial glasses near their measured densities. So fast a quench leaves more disorder than a real glass has, and the composition may really crystallise or unmix. VASP then calculated the cells in r²SCAN+rVV10 at one k-point, without spin. A cell counts as relaxed if no force is over 0.15 eV/Å. A learned potential proposes how the ions follow a strain or a field, and directions in which it slides are pinned. That can leave one cell's modulus a fifth too high. The moduli are Voigt's averages, an upper bound. Neighbours are counted within 0.4 Å of the sum of their covalent radii but not across four-membered rings, and their means are over the atoms. The mean bond length averages each kind of bond's median. The formation energy is from the elements' crystals and molecules, whose runs had their own cutoff and k-meshes, with no correction. The electrons' responses are plain r²SCAN's. The spectrum is of independent electrons on a finer mesh, with the empty bands raised by HSE06's shift. Tauc's line is fitted where α is 100,000 to 400,000 per cm. The index is at 1550 nm, from that spectrum alone. The index leaves out the defects' absorption, below the Tauc gap or under 0.25 eV in r²SCAN. A nearly gapless cell's index can be a fifth from the others'.", "check_against_measurements": {"summary": "Against measurements on chalcogenide films and glasses, this method's mean error, and its root-mean-square error in a change, were: density 3% low and 4% (32 cases, and 1 with no value); Young's modulus 14% low and 20% (32 cases); index 7% high and 11% (18 cases); dielectric constant κ 4% high and 24% (8 cases, and 2 with no value); Tauc gap 22% low and 29% (27 cases). Over amorphous materials of all sorts, they were 1% high and 2% for 50 bond lengths, and 1% high and 13% for 53 coordination numbers. Between like materials the Tauc gap did no better than predicting no change. There were too few cases to judge dielectric constant κ. No formation energy or thermal conductivity was compared.", "properties": {"density": {"bar": "met", "least_change_taken_as_resolved": "10%"}, "Young's modulus": {"bar": "missed, with an error in a change of 20%, against a bar of 13% and 44% for predicting no change", "least_change_taken_as_resolved": "22%"}, "refractive index": {"bar": "missed, with an error in a change of 11%, against a bar of 3.5% and 22% for predicting no change", "least_change_taken_as_resolved": "13%"}, "mean bond length": {"bar": "missed, with an error in a change of 2.7% among films, against a bar of 2% and 22% for predicting no change", "least_change_taken_as_resolved": "4%"}, "mean coordination number": {"bar": "missed, with an error in a change of 13% (15% among films), against a bar of 10% and 69% for predicting no change", "least_change_taken_as_resolved": "17%"}}, "failed": {"Tauc gap, between like materials": "an error in a change of 29%, against a bar of 9% and 24% for predicting no change"}}, "atoms_in_the_cell": {"P": 12, "S": 62, "Se": 24}, "density_g_per_cm3": 2.591, "youngs_modulus_gpa": 10.374, "mean_coordination": 2.143, "mean_bond_length_angstrom": 2.156, "formation_energy_ev_per_atom": 0.024, "static_dielectric_constant": 6.058, "refractive_index": 2.274, "tauc_gap_ev": 1.906, "bulk_modulus_gpa": 9.051, "shear_modulus_gpa": 3.962, "electronic_dielectric_constant": 5.057, "hse06_gap_between_levels_at_gamma_ev": 1.586, "failures": [], "structure_from_the_learned_potential": {"cubic_cell_side_angstrom": 13.856, "positions_angstrom": {"P": [[11.213, 8.29, 2.426], [6.528, 8.96, 4.843], [9.438, 0.517, 0.945], [4.561, 11.166, 11.586], [12.66, 6.571, 9.352], [2.438, 6.314, 1.579], [9.195, 11.352, 13.343], [12.124, 11.052, 3.065], [4.334, 12.051, 9.443], [5.152, 11.518, 6.499], [2.474, 8.462, 10.664], [8.351, 3.397, 6.666]], "S": [[8.321, 12.839, 12.018], [9.025, 4.377, 4.878], [7.02, 4.879, 7.43], [0.305, 10.691, 3.629], [8.411, 11.304, 1.253], [11.514, 8.714, 7.536], [1.766, 13.143, 1.826], [12.238, 13.095, 8.308], [5.032, 3.166, 2.275], [5.812, 5.22, 5.791], [11.034, 1.883, 0.275], [0.607, 7.395, 8.474], [6.363, 10.125, 11.959], [6.616, 2.944, 10.668], [7.679, 1.613, 6.499], [1.646, 3.246, 2.347], [11.952, 9.857, 1.26], [7.898, 0.548, 13.271], [6.698, 11.078, 5.163], [0.921, 4.836, 1.296], [1.01, 0.531, 5.18], [9.015, 12.738, 8.247], [8.369, 1.897, 2.204], [5.76, 8.356, 12.797], [2.822, 6.607, 3.634], [9.472, 9.769, 12.231], [13.023, 4.52, 9.345], [5.857, 10.94, 8.435], [11.232, 6.701, 7.789], [8.602, 2.791, 10.747], [1.273, 11.17, 1.889], [9.312, 4.45, 9.69], [0.848, 9.157, 9.455], [1.463, 8.121, 1.16], [10.587, 13.826, 7.39], [12.007, 7.432, 10.957], [13.39, 7.368, 4.878], [4.463, 9.778, 2.255], [3.675, 10.115, 5.93], [12.505, 6.777, 2.994], [8.054, 7.897, 5.346], [1.752, 6.856, 11.796], [4.136, 6.002, 0.711], [11.731, 2.491, 3.576], [6.848, 0.511, 2.675], [10.048, 3.596, 7.979], [3.933, 0.53, 11.402], [4.019, 8.025, 9.599], [8.354, 6.287, 12.232], [9.401, 7.555, 1.858], [11.034, 12.543, 13.535], [4.859, 8.451, 6.088], [2.914, 2.134, 8.184], [6.182, 8.696, 2.805], [0.777, 13.835, 12.582], [11.601, 12.735, 11.568], [0.927, 1.796, 8.388], [5.599, 1.781, 3.669], [9.133, 10.821, 7.643], [4.884, 11.656, 1.821], [0.262, 0.164, 0.684], [11.563, 12.88, 3.098]], "Se": [[4.494, 12.856, 13.083], [10.889, 9.625, 4.301], [11.006, 6.832, 0.435], [3.332, 4.301, 8.271], [13.661, 12.003, 11.73], [7.891, 4.477, 13.643], [1.351, 12.753, 6.555], [5.473, 0.111, 9.916], [2.654, 10.173, 12.197], [1.103, 5.86, 4.84], [3.294, 2.331, 1.184], [11.132, 3.564, 1.628], [4.57, 13.498, 6.317], [0.013, 2.147, 6.423], [3.346, 4.365, 10.868], [10.412, 9.731, 9.167], [5.958, 3.727, 12.777], [11.205, 4.084, 4.956], [6.488, 6.846, 11.32], [4.139, 3.834, 5.803], [13.409, 4.143, 11.517], [13.131, 11.665, 6.853], [0.271, 7.823, 13.13], [1.588, 2.995, 11.497]]}}, "structure_relaxed_by_dft": {"cubic_cell_side_angstrom": 13.971, "positions_angstrom": {"P": [[11.44, 8.594, 2.698], [6.648, 8.983, 5.148], [8.943, 1.0, 0.962], [4.44, 11.429, 11.599], [12.685, 6.498, 9.814], [2.698, 6.308, 1.85], [9.345, 12.074, 13.487], [12.472, 11.306, 3.135], [4.284, 12.374, 9.481], [5.214, 11.536, 6.728], [2.542, 8.476, 10.818], [8.5, 3.321, 6.445]], "S": [[8.215, 13.295, 12.139], [9.266, 4.603, 4.906], [7.044, 4.615, 7.281], [0.547, 10.862, 3.542], [9.015, 12.856, 1.425], [11.687, 8.637, 7.863], [1.731, 13.312, 1.47], [12.188, 13.402, 8.181], [4.895, 2.273, 1.918], [5.831, 4.862, 5.621], [10.925, 1.698, 0.342], [0.549, 7.131, 8.873], [6.231, 10.497, 12.307], [6.449, 3.198, 10.706], [7.924, 1.58, 5.884], [1.626, 3.215, 1.976], [12.047, 10.106, 1.391], [7.558, 0.883, 13.334], [6.866, 11.069, 5.529], [1.101, 5.03, 1.231], [1.1, 13.86, 5.084], [9.033, 12.6, 8.315], [8.202, 2.036, 2.38], [5.739, 8.6, 12.825], [2.882, 6.44, 3.94], [9.143, 10.187, 13.172], [12.773, 4.435, 9.941], [5.822, 11.12, 8.717], [11.311, 6.657, 8.185], [8.41, 2.831, 10.698], [1.389, 11.292, 1.727], [9.283, 4.327, 9.531], [0.822, 8.979, 9.677], [1.985, 8.229, 1.289], [10.458, 13.505, 7.126], [12.202, 7.528, 11.38], [13.652, 7.524, 4.983], [4.58, 10.203, 2.783], [3.802, 10.035, 6.236], [12.838, 7.122, 2.99], [8.162, 7.846, 5.452], [2.059, 6.911, 12.107], [4.479, 5.92, 1.225], [11.846, 2.652, 3.404], [6.052, 13.286, 2.842], [10.058, 3.313, 7.946], [3.951, 0.756, 11.418], [4.055, 8.112, 9.689], [8.58, 6.796, 12.111], [9.658, 7.787, 2.203], [11.275, 12.84, 13.353], [5.083, 8.45, 6.472], [2.764, 1.92, 8.313], [6.082, 8.829, 3.129], [0.76, 13.819, 12.277], [11.664, 12.853, 11.32], [0.74, 1.927, 7.963], [4.627, 0.721, 3.248], [9.008, 10.593, 7.979], [5.394, 11.72, 1.668], [0.227, 0.068, 0.274], [12.062, 13.169, 3.098]], "Se": [[4.424, 13.202, 12.977], [11.348, 9.935, 4.573], [11.086, 7.114, 0.589], [3.518, 3.948, 8.073], [13.703, 12.023, 11.438], [8.13, 4.863, 13.452], [1.384, 12.664, 6.831], [5.49, 0.308, 9.935], [2.562, 10.363, 12.2], [1.004, 5.803, 4.948], [3.144, 2.33, 0.593], [11.205, 3.562, 1.417], [4.597, 13.498, 6.445], [0.417, 1.987, 5.832], [3.32, 4.329, 10.861], [10.505, 9.702, 9.392], [6.064, 4.319, 12.779], [11.434, 4.242, 4.824], [6.707, 7.298, 11.239], [4.238, 3.365, 5.695], [13.592, 4.161, 12.009], [13.271, 11.635, 7.357], [0.63, 7.899, 13.529], [1.568, 2.975, 11.523]]}}, "run_times": ["melt and quench on a learned NEP in LAMMPS, and an anneal on PET-MAD-S 1.6, 6 runs (98 to 105 atoms): 1,121 to 1,581 s each on 4 vCPUs (AMD EPYC).", "r²SCAN+rVV10 relaxation in VASP, 6 runs (98 to 105 atoms): 904 to 3,786 s each on 16 vCPUs (AMD EPYC, Intel Xeon).", "r²SCAN response to a field in VASP, with no result, 2 runs: 90 to 100 s each on 16 vCPUs (AMD EPYC).", "r²SCAN+rVV10 elastic constants in VASP, 6 runs (98 to 105 atoms): 814 to 1,979 s each on 16 vCPUs (AMD EPYC, Intel Xeon).", "HSE06 levels in VASP, 4 runs (98 to 105 atoms): 146 to 296 s each on 16 vCPUs (AMD EPYC, Intel Xeon).", "r²SCAN optical spectrum in VASP, 4 runs (98 to 105 atoms): 468 to 715 s each on 16 vCPUs (Intel Xeon).", "r²SCAN response to a field in VASP, 2 runs (98 atoms): 2,153 to 2,815 s each on 16 vCPUs (AMD EPYC).", "r²SCAN+rVV10 force constants in VASP, 2 runs (98 atoms): 542 to 834 s each on 16 vCPUs (AMD EPYC)."]}